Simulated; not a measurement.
{"formula": "Tl2In3I5", "space_group": "C2/m", "property": "effective masses", "method": {"name": "r²SCAN+rVV10 without spin–orbit coupling or phonons, as the bare bands' conductivity masses, averaged over each edge's carriers at 300 K", "program": "The DFT code and BoltzTraP2 26.3.1", "known_error": "Without spin–orbit coupling, masses in compounds of Tl, Pb, Bi, Po or At can be far off, and in our tests on two lead chalcogenides were about four times the measured ones or more."}, "notes": ["A carrier's mass is the harmonic mean over directions.", "The distance to the next band is the least at one k-point, among the states within 0.1 eV of the edge.", "Spin–orbit coupling on its heavy atoms can change the masses markedly.", "Coordinates of k are in the reciprocal axes of the conventional cell.", "The remaining notes are on the crystal's structure and ground state.", "Without spin–orbit coupling, the gap in r²SCAN+rVV10 of a halide of Tl or Pb is typically about 10% too narrow.", "With spin–orbit coupling a gap in r²SCAN+rVV10 is usually too narrow, so it needn't be nearer the real one than the gap without."], "values": {"electron_mass_mₑ": 0.3, "electron_density_of_states_mass_mₑ": 0.61, "effective_density_of_conduction_states_at_300_K_per_cm3": 1.2e+19, "conduction_bottom_at": "zone-boundary point k = (1, 0, −0.5)", "distance_to_the_next_conduction_band_eV": 0.8, "hole_mass_mₑ": 0.34, "hole_masses_by_direction_mₑ": {"along b": 0.32, "at 8° from the normal to the ab plane": 0.33, "at 8° from a": 0.37}, "hole_density_of_states_mass_mₑ": 0.76, "effective_density_of_valence_states_at_300_K_per_cm3": 1.7e+19, "valence_top_at": "zone-boundary point k = (1, 0, −0.5)", "distance_to_the_next_valence_band_eV": 0.66}, "structure": {"cell": {"a": 16.217, "b": 4.89, "c": 11.959, "beta": 119.46}, "sites": [["Tl", "4i", 0.3991, 0, 0.6014], ["In", "2a", 0, 0, 0], ["In", "4i", 0.1976, 0, 0.8], ["I", "2c", 0, 0, 0.5], ["I", "4i", 0.2011, 0, 0.2971], ["I", "4i", 0.3994, 0, 0.0976]], "relaxed_in": "r²SCAN+rVV10", "starting_structure": "a calculated one from the Alexandria database"}, "ground_state": {"method": "r²SCAN+rVV10", "program": "dft", "energy_above_hull_meV_per_atom": 46, "magnetic_order": "none"}, "run_times": {"this_property": ["r²SCAN+rVV10 single point with band energies, 6 runs (10 atoms, 30 k-points): from 5 s (bands at 43 k-points) to 18 s (bands at 320 k-points) on 16 vCPUs (AMD EPYC), summing to 77 s.", "BoltzTraP2, band interpolation and Boltzmann transport (10 atoms, 2 bands, 784 irreducible k-points): 19 s on 4 vCPUs (AMD EPYC).", "Together these used 22 vCPU-minutes."]}}